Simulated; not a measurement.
{"formula": "BaB6", "space_group": "Pm-3m", "property": "surface energy and work function", "of": {"face": "(1 0 0)", "termination": "half a plane of Ba, with B at 0.88 Å beneath it as cut"}, "method": {"name": "r²SCAN on a slab", "program": "dft", "known_error": "In our r²SCAN tests, work functions were 0.2 eV too low on average and up to 0.7 (37 faces of 16 crystals), and five elements' mean surface energies within 21% of measurement; compounds' are untested."}, "notes": ["The surface stress is rough: in our test on one face of a metal, it went from 0.8 to 1.9 N/m with the mesh and the thickness.", "The cut leaves half of one plane on each side, and a face that ends in a whole plane can have very different values.", "The cut breaks 65.9 Ba–B (3.14 Å) and 5.5 B–B (1.76 Å) bonds per nm², for the two new faces together.", "The slab is bare and stoichiometric. A learned potential (PET-OMat) chose its cut and starting positions, from which r²SCAN relaxed it. A reconstruction may have been missed, and no other thickness was tried."], "caution": "The crystal's structure or ground state is in some doubt; see the notes after the results.", "structure": {"cell": {"a": 4.268}, "sites": [["Ba", "1a", 0, 0, 0], ["B", "6f", 0.2058, 0.5, 0.5]], "relaxed_in": "r²SCAN", "starting_structure": "a measured one from the Crystallography Open Database", "slab": {"atoms": 56, "thickness_A": 17.1, "surface_cell": {"a": 6.04, "b": 6.04, "gamma": 90.0}}}, "values": {"surface_energy_J_per_m2": 2.45, "work_function_eV": 2.4, "tensile_surface_stress_averaged_over_directions_N_per_m": 0.5, "outer_atoms_move_out_from_slab_middle_A": {"Ba": -0.05}}, "measured": ["Measured: work function 3.4 eV ((100) face, 300 K, field-emission retarding potential)."], "ground_state": {"method": "r²SCAN", "program": "dft", "energy_above_hull_meV_per_atom": 0, "magnetic_order": "none"}, "notes_on_the_results": {"notes": ["Another cut of this face gives 2.19 J/m², as the mean of its two sides.", "The remaining notes are on the crystal's structure and ground state.", "The ground state's bands, in r²SCAN, touch or overlap only slightly, and that functional can close a real gap."]}, "run_times": {"this_property": ["The learned potential PET-OMat, first guess at the structure, which DFT may not use (7 atoms): 8 s on 4 vCPUs (Intel Xeon).", "The learned potential PET-OMat, screening and relaxations of candidate slabs, 3 runs (at most 128 atoms): from 39 s (1 face) to 3.1 min (7 faces) on 16 vCPUs, summing to 4.5 min.", "r²SCAN relaxation in a fixed cell, 4 runs (cell with vacuum): from 12 s (35 atoms, 36 k-points, 4 steps) to 29 s (56 atoms, 30 k-points, 8 steps) on 16 vCPUs (AMD EPYC), summing to 78 s.", "r²SCAN single point, 6 runs: from 12 s (35 atoms, 81 k-points, cell with vacuum) to 24 s (56 atoms, 63 k-points, cell with vacuum) on 16 vCPUs (AMD EPYC), summing to 1.8 min.", "r²SCAN single point, 2 runs (7 atoms): 18 s (2,187 k-points) and 18 s (2,704 k-points) on 4 vCPUs (AMD EPYC).", "r²SCAN single point with band energies, 2 runs (cell with vacuum): 18 s (28 atoms, 169 k-points, bands at 23 k-points) and 45 s (56 atoms, 63 k-points, bands at 16 k-points) on 16 vCPUs (AMD EPYC).", "Together these used 2.3 vCPU-hours.", "These runs were for 4 cuts of its faces together."]}}